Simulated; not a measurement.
{"formula": "GdAl2", "space_group": "Fd-3m", "property": "the elastic constants, and the bulk, shear and Young's moduli, in a hybrid", "method": {"name": "small strains in a hybrid, starting from the crystal as relaxed in r²SCAN0", "program": "dft", "run_in": "r²SCAN0", "in_general": "The crystal is strained slightly along each independent direction, in the hybrid that relaxed it and its own magnetic order. Each cell's atoms are relaxed on a coarse k-mesh, and r²SCAN's change of stress on a fine one corrects for that, except in a magnetic or correlated insulator, or where a strain nearly closes r²SCAN's gap. The moduli are Hill's means at 0 K. The DFT code relaxes the crystal and each strained cell's atoms, and gives the stresses. Our own scripts combine them and fit the constants.", "caveats": ["Those differ slightly, which adds to the error of any difference between the runs, and can by itself fail a check."]}, "caution": "Some of these results are doubtful; see the notes after them.", "values": {"bulk_modulus_in_GPa": 83, "shear_modulus_in_GPa": 69, "Young's_modulus_in_GPa": 162}, "structure": {"origin_choice": 2, "cell": {"a": 7.905}, "sites": [["Gd", "8a", 0.125, 0.125, 0.125], ["Al", "16d", 0.5, 0.5, 0.5]], "relaxed_in": "r²SCAN0", "starting_structure": "a calculated one from the Materials Project"}, "notes_on_the_results": {"notes": ["The DFT code strained the relaxed crystal in r²SCAN0. Its largest moment is 7.36 μB. Its stresses are corrected for a coarse k-mesh by runs of r²SCAN. r²SCAN has next to no gap there, so that correction is rough. With unscreened exchange a metal's shear constants may be further off.", "Elastic constants in GPa (atoms relaxed under strains of about 2%, averaged over magnetic domains): C₁₁ = 186, C₁₂ = 31.3, C₄₄ = 64.1.", "A polycrystal, by Hill's mean: bulk modulus 82.8 GPa, shear modulus 69.0 GPa, Young's modulus 162 GPa, Poisson's ratio 0.17.", "With 64 k-points on the coarse mesh in place of 49, the bulk and shear moduli are 83.0 and 72.3 GPa, and single strains' stiffnesses move by up to 12%.", "Held at the hybrid's lattice and not its own, and with its atoms relaxed, r²SCAN gives a bulk modulus of 79.6 GPa and a shear modulus of 64.5 GPa."], "on_the_method": {"caveats": ["The DFT code strained the relaxed crystal in r²SCAN0. Its largest moment is 7.36 μB. Its stresses are corrected for a coarse k-mesh by runs of r²SCAN.", "r²SCAN has next to no gap there, so that correction is rough. With unscreened exchange a metal's shear constants may be further off.", "With 64 k-points on the coarse mesh in place of 49, the bulk and shear moduli are 83.0 and 72.3 GPa, and single strains' stiffnesses move by up to 12%."]}}, "run_times": {"this_calculation": ["r²SCAN relaxation in a fixed cell for the elastic constants, 5 runs (12 atoms, 11×11×11 k-mesh, spin-polarised): from 42 s (1 step) to 5.0 min (3 steps) on 16 vCPUs, summing to 16 min.", "r²SCAN0 relaxation in a fixed cell for the elastic constants, 5 runs (12 atoms, 49 k-points, spin-polarised, 3 steps): 3.6 to 20 min each on 16 vCPUs, summing to 49 min.", "r²SCAN single point for the elastic constants, 9 runs (12 atoms, spin-polarised): from 6 s (49 k-points) to 11 s (64 k-points) on 4 vCPUs (AMD EPYC), summing to 70 s.", "r²SCAN single point for the elastic constants, 5 runs (12 atoms, 11×11×11 k-mesh, spin-polarised): 32 s to 1.7 min each on 16 vCPUs (AMD EPYC), summing to 6.6 min.", "r²SCAN0 single point for the elastic constants, 4 runs (12 atoms, 64 k-points, spin-polarised): 3.0 to 8.5 min each on 16 vCPUs (AMD EPYC), summing to 23 min.", "Together these used 25 vCPU-hours."]}}